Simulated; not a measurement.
{"formula": "Nb2Co2GaSb", "space_group": "I-42d", "property": "band gap", "method": {"name": "HSE06, without phonons or spin–orbit coupling, but for the values that name the coupling", "program": "dft", "known_error": "In our tests on eight compounds of Cr, Fe, Co or Ni without moments, HSE06's gap was always wider than the measured one, by 0.5 to 2.3 eV, about as much as it lay above plain r²SCAN's."}, "notes": ["The change that spin–orbit coupling makes to the gap is from HSE06 made self-consistent with it.", "The remaining notes are on the crystal's structure and ground state.", "r²SCAN puts the magnetic metals Cr, Fe and Co too low in energy beside many of their compounds, so one that has been made can seem unstable, most of all where that element is among its competing phases."], "caution": "The crystal's structure or ground state is in some doubt; see the notes after the results.", "values": {"band_gap_eV": 1.26, "gap_type": "direct", "valence_top_at": "Γ", "conduction_bottom_at": "Γ", "least_direct_gap_eV": 1.26, "band_gap_with_spin_orbit_eV": 1.23, "least_direct_gap_with_spin_orbit_eV": 1.23}, "structure": {"cell": {"a": 5.817, "c": 11.602}, "sites": [["Nb", "8c", 0, 0, 0.2428], ["Co", "8d", 0.2483, 0.25, 0.125], ["Ga", "4a", 0, 0, 0], ["Sb", "4b", 0, 0, 0.5]], "relaxed_in": "r²SCAN", "starting_structure": "a calculated one from the Open Quantum Materials Database"}, "ground_state": {"method": "r²SCAN", "program": "dft", "energy_above_hull_meV_per_atom": 15, "band_gap_eV": 0.98, "band_gap_with_spin_orbit_eV": 0.96, "magnetic_order": "none"}, "notes_on_the_results": {"notes": ["The remaining notes are on the crystal's structure and ground state.", "The crystal lies 15 meV per atom above another structure of this formula, one from our own calculations in space group R3m."]}, "run_times": {"this_property": ["HSE06 single point with band energies (12 atoms, 75 k-points, bands at 6 k-points): 48 s on 16 vCPUs (AMD EPYC).", "HSE06 single point (12 atoms, 16 k-points): 10 s on 16 vCPUs (AMD EPYC).", "HSE06+SOC single point (12 atoms, 16 k-points): 82 s on 16 vCPUs (AMD EPYC).", "Together these used 37 vCPU-minutes."]}}